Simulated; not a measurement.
{"formula": "Mg4CdSe5", "space_group": "P3m1", "property": "Seebeck coefficient against doping and temperature", "of": {"carriers": "electrons"}, "method": {"name": "Boltzmann equation at a constant relaxation time, on r²SCAN's bands with spin–orbit coupling and without rVV10", "program": "The DFT code and BoltzTraP2 26.3.1", "known_error": "In our only tests with gaps over 1 eV in r²SCAN, on three oxides and TiCoSb, whose gaps reach 2.2 eV, it fell short of all 14 measured coefficients, typically by a third."}, "notes": ["BoltzTraP2 interpolated the bands from 47 k-points that symmetry leaves distinct, and misses further points near the edges by about 1 meV.", "Each mass is that of one parabolic band with as many electrons and the same conductivity or Seebeck coefficient.", "While one sign of carrier conducts, the coefficient depends on how the relaxation time changes with energy, and not on its length. The second set of values has scattering in proportion to the density of states, which in doped crystals missed measurements by more, nearly always falling short, and sometimes had the wrong sign.", "The highest power factor is sought among the dopings of 10¹⁷ to 10²¹ per cm³ that give the coefficient the carriers' own sign, and leave the Fermi level within 0.5 eV of the gap.", "Doping only moves the Fermi level in the static crystal's bands, which is crude at 10²¹ per cm³. Phonon drag and polarons are left out, and whether the crystal can be so doped or so heated isn't calculated.", "The remaining notes are on the crystal's structure and ground state.", "The gap in r²SCAN+rVV10 is typically 20 to 30% too narrow, by our tests."], "caution": "Some of these results are doubtful; see the notes after them.", "values": {"net_doping_per_cm3": [1e+18, 1e+19, 1e+20, 1e+21], "seebeck_coefficient_microvolt_per_K": {"300 K": [-320, -129, -17, null], "600 K": [-384, -188, -37, null], "900 K": [-421, -224, -59, null]}, "seebeck_coefficient_with_scattering_by_density_of_states_microvolt_per_K": {"300 K": [-297, -120, -10, null], "600 K": [-370, -176, -20, null], "900 K": [-406, -209, -30, null]}, "seebeck_coefficient_by_axis_microvolt_per_K": {"a": {"300 K": [-323, -131, -17, null], "600 K": [-386, -189, -37, null], "900 K": [-422, -225, -58, null]}, "c": {"300 K": [-241, -49, 15, null], "600 K": [-299, -101, -120, null], "900 K": [-340, -146, -210, null]}}, "conductivity_over_relaxation_time_1e18_per_ohm_m_s": {"300 K": [0.098, 0.94, 6.9, null], "600 K": [0.091, 0.88, 6.8, null], "900 K": [0.086, 0.84, 6.7, null]}, "conductivity_over_relaxation_time_by_axis_1e18_per_ohm_m_s": {"a": {"300 K": [0.14, 1.4, 10, null], "600 K": [0.13, 1.3, 10, null], "900 K": [0.13, 1.2, 10, null]}, "c": {"300 K": [0.011, 0.061, 0.041, null], "600 K": [0.0057, 0.04, 0.061, null], "900 K": [0.0037, 0.029, 0.12, null]}}, "fermi_level_above_the_conduction_band_bottom_eV": {"300 K": [-0.03, 0.05, 0.37, null], "600 K": [-0.12, 0.02, 0.37, null], "900 K": [-0.22, -0.02, 0.36, null]}, "conductivity_mass_in_electron_masses": {"300 K": [0.29, 0.3, 0.41, null], "600 K": [0.31, 0.32, 0.41, null], "900 K": [0.33, 0.34, 0.42, null]}, "seebeck_mass_in_electron_masses": {"300 K": [0.26, 0.23, 0.12, null], "600 K": [0.21, 0.2, 0.13, null], "900 K": [0.19, 0.18, 0.14, null]}, "highest_power_factor_over_relaxation_time_1e10_W_per_m_K2_s": {"300 K": 1.6, "600 K": 3.2, "900 K": 4.5}, "doping_at_that_power_factor_per_cm3": {"300 K": 6e+18, "600 K": 1e+19, "900 K": 2e+19}, "seebeck_coefficient_at_that_power_factor_microvolt_per_K": {"300 K": -166, "600 K": -172, "900 K": -173}, "gap_of_these_bands_eV": 2.1}, "structure": {"cell": {"a": 4.232, "c": 34.205}, "sites": [["Mg", "1a", 0, 0, 0], ["Mg", "1a", 0, 0, 0.1974], ["Mg", "1a", 0, 0, 0.395], ["Mg", "1a", 0, 0, 0.5926], ["Mg", "1a", 0, 0, 0.7964], ["Mg", "1b", "1/3", "2/3", 0.0986], ["Mg", "1b", "1/3", "2/3", 0.2962], ["Mg", "1b", "1/3", "2/3", 0.4938], ["Cd", "1b", "1/3", "2/3", 0.6932], ["Cd", "1b", "1/3", "2/3", 0.8968], ["Se", "1a", 0, 0, 0.1222], ["Se", "1a", 0, 0, 0.3198], ["Se", "1a", 0, 0, 0.5174], ["Se", "1a", 0, 0, 0.7212], ["Se", "1a", 0, 0, 0.9248], ["Se", "1b", "1/3", "2/3", 0.0234], ["Se", "1b", "1/3", "2/3", 0.221], ["Se", "1b", "1/3", "2/3", 0.4186], ["Se", "1b", "1/3", "2/3", 0.6158], ["Se", "1b", "1/3", "2/3", 0.8194]], "relaxed_in": "r²SCAN+rVV10", "starting_structure": "a calculated one from the Alexandria database"}, "ground_state": {"method": "r²SCAN+rVV10", "program": "dft", "energy_above_hull_meV_per_atom": 17, "magnetic_order": "none"}, "notes_on_the_results": {"notes": ["The bands have a gap of 2.10 eV, against a gap of 2.21 eV without spin–orbit coupling.", "Within 0.3 eV of their bottom, the conduction bands have minima at Γ (one valley).", "A null Seebeck coefficient at one doping is where the Fermi level would lie over 0.5 eV beyond the gap, which wasn't calculated.", "The values without an axis are for grains of all orientations side by side. It can conduct under 5% as well along c as it does at best, so the coefficient there is of little use."]}, "run_times": {"this_property": ["r²SCAN single point (20 atoms, 36 k-points): 20 s on 4 vCPUs (AMD EPYC).", "r²SCAN single point (20 atoms, 144 k-points): 17 s on 16 vCPUs (AMD EPYC).", "r²SCAN single point with band energies (20 atoms, 36 k-points, bands at 26 k-points): 16 s on 16 vCPUs (AMD EPYC).", "r²SCAN single point with band energies (20 atoms, 36 k-points, bands at 6 k-points): 25 s on 4 vCPUs (AMD EPYC).", "r²SCAN+SOC single point with band energies, 3 runs (20 atoms, 36 k-points): from 31 s (bands at 18 k-points) to 68 s (bands at 34 k-points) on 16 vCPUs (AMD EPYC), summing to 2.2 min.", "BoltzTraP2, band interpolation and Boltzmann transport (20 atoms, 44 bands, 47 irreducible k-points): 4 s on 4 vCPUs (Intel Xeon).", "BoltzTraP2, band interpolation and search for valleys (20 atoms, 44 bands, 47 irreducible k-points): 3 s on 4 vCPUs (Intel Xeon).", "Together these used 48 vCPU-minutes."]}}